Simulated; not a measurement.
{"formula": "C8H7N3O3S", "space_group": "P-1", "property": "effective masses", "method": {"name": "r²SCAN+rVV10 without spin–orbit coupling or phonons, as the bare bands' conductivity masses, averaged over each edge's carriers at 300 K", "program": "The DFT code and BoltzTraP2 26.3.1"}, "notes": ["A carrier's mass is the harmonic mean over directions.", "The distance to the next band is the least at one k-point, among the states within 0.1 eV of the edge.", "Values are capped at 50 mₑ. A heavier mass is only rough, and the interpolation's noise can make it far too light.", "Coordinates of k are in the reciprocal axes of the conventional cell.", "The remaining notes are on the crystal's structure and ground state.", "In a crystal of molecules, the gap in r²SCAN+rVV10 was typically 35 to 45% narrower than by G₀W₀ in our tests."], "values": {"electron_mass_mₑ": 6.2, "electron_masses_by_direction_mₑ": {"along a": 2.1, "at 10° from b": "over 50", "at 9° from the normal to the ab plane": "over 50"}, "electron_density_of_states_mass_mₑ": 6.5, "effective_density_of_conduction_states_at_300_K_per_cm3": 4.1e+20, "conduction_bottom_at": "Γ", "distance_to_the_next_conduction_band_eV": 0.07, "hole_mass_mₑ": 5.8, "hole_masses_by_direction_mₑ": {"at 4° from [10−1]": 2.9, "at 22° from the normal to the bc plane": 6.2, "normal to the ac plane": "over 50"}, "hole_density_of_states_mass_mₑ": 5.9, "effective_density_of_valence_states_at_300_K_per_cm3": 3.6e+20, "valence_top_at": "zone-boundary point k = (−0.5, 0.5, 0.5)", "distance_to_the_next_valence_band_eV": 0.07}, "structure": {"cell": {"a": 3.811, "b": 9.999, "c": 11.886, "alpha": 104.99, "beta": 96, "gamma": 94.61}, "sites": [["C", "2i", -0.0053, 0.2421, 0.3621], ["C", "2i", -0.0037, 0.1242, 0.4162], ["C", "2i", 0.1108, 0.6323, 0.2255], ["C", "2i", 0.1258, 0.4583, 0.8576], ["C", "2i", 0.119, 0.4409, 0.339], ["C", "2i", 0.2756, 0.9226, 0.0943], ["C", "2i", 0.2559, 0.7706, 0.2143], ["C", "2i", 0.2696, 0.5946, 0.8517], ["H", "2i", 0.111, 0.0372, 0.3621], ["H", "2i", 0.1884, 0.9107, 0.002], ["H", "2i", 0.1509, 0.1572, 0.503], ["H", "2i", 0.2258, 0.4271, 0.935], ["H", "2i", 0.184, 1.0141, 0.1506], ["H", "2i", 0.273, 0.9149, 0.5763], ["H", "2i", 0.5629, 0.9291, 0.1111], ["O", "2i", 0.1192, 0.7973, 0.1171], ["O", "2i", 0.4826, 0.8459, 0.2882], ["O", "2i", 0.5067, 0.6692, 0.9219], ["N", "2i", 0.115, 0.6369, 0.7552], ["N", "2i", 0.1955, 0.7654, 0.7399], ["N", "2i", 0.1912, 0.3675, 0.4139], ["S", "2i", 0.2966, 0.6096, 0.357]], "relaxed_in": "r²SCAN+rVV10", "starting_structure": "a measured one from the Crystallography Open Database"}, "ground_state": {"method": "r²SCAN+rVV10", "program": "dft", "energy_above_hull_meV_per_atom": 276, "magnetic_order": "none"}, "notes_on_the_results": {"notes": ["Electrons, whose edge lies at Γ: 2.15 mₑ along a, 70 at 10° from b and 130 at 9° from the normal to the ab plane, with a harmonic mean of 6.15. Their density-of-states mass, with all bands and valleys, is 6.45 mₑ. At the edge's own wavevector, the next band lies 0.12 eV higher. Among the states within 0.1 eV of the edge, that vertical distance falls to about 0.07 eV.", "Holes, whose edge lies at the zone-boundary point k = (−0.5, 0.5, 0.5): 2.88 mₑ at 4° from [10−1], 6.22 at 22° from the normal to the bc plane and 93 normal to the ac plane, with a harmonic mean of 5.79. Their density-of-states mass, with all bands and valleys, is 5.93 mₑ. At the edge's own wavevector, the next band lies 0.19 eV lower. Among the states within 0.1 eV of the edge, that vertical distance falls to about 0.07 eV.", "The remaining notes are on the crystal's structure and ground state.", "Its volume ends 8% smaller than in the measured structure from which it began. The calculation leaves out thermal and zero-point expansion."], "on_the_method": {"known_error": "We have no test on crystals of molecules or on bands as narrow as its electrons' and holes', whose masses depend strongly on the functional, and whose real carriers often hop as small polarons."}}, "run_times": {"this_property": ["r²SCAN+rVV10 single point with band energies, 4 runs (44 atoms, 24 k-points): from 13 s (bands at 73 k-points) to 44 s (bands at 293 k-points) on 16 vCPUs, summing to 2.1 min.", "BoltzTraP2, band interpolation and Boltzmann transport (44 atoms, 4 bands, 326 irreducible k-points): 4 s on 4 vCPUs (AMD EPYC).", "Together these used 33 vCPU-minutes."]}}